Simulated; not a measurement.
{"formula": "BaFe(SO4)2", "space_group": "P-1", "property": "band gap", "method": {"name": "HSE06, without phonons or spin–orbit coupling", "program": "dft", "known_error": "In our tests on 44 magnetic insulators of 3d metals, HSE06 missed the measured gap, mostly an edge of absorption, by 0.7 eV on average, and was usually too wide."}, "notes": ["Whether the gap is direct is judged in the zone of the magnetic cell, which is twice as large as the crystal's primitive cell and folds its bands.", "Excitations within a partly filled d shell can absorb light far below this gap.", "The remaining notes are on the crystal's structure and ground state.", "r²SCAN+U can choose the wrong magnetic order, or give one to a crystal that really has none.", "With a U, an order of the d orbitals can distort a crystal far more than it really does."], "caution": "The crystal's structure or ground state is in some doubt; see the notes after the results.", "values": {"band_gap_eV": 4.21, "gap_type": "indirect, but nearly direct", "least_direct_gap_eV": 4.23, "sizes_of_the_largest_moments_within_atomic_spheres_μB": {"Fe": 3.49}}, "structure": {"cell": {"a": 4.974, "b": 4.979, "c": 7.618, "alpha": 89.46, "beta": 89.02, "gamma": 60.33}, "sites": [["Ba", "1a", 0, 0, 0], ["Fe", "1b", 0, 0, 0.5], ["S", "2i", 0.3289, 0.3357, 0.2626], ["O", "2i", 0.0765, 0.6403, 0.321], ["O", "2i", 0.2705, 0.0848, 0.3236], ["O", "2i", 0.3327, 0.3322, 0.0675], ["O", "2i", 0.3678, 0.7191, 0.678]], "relaxed_in": "r²SCAN+U (U = 2.5 eV on Fe)", "starting_structure": "a calculated one, made by putting other elements into a structure from the Materials Project or the Crystallography Open Database and relaxing it with the learned potential PET-OMat"}, "ground_state": {"method": "r²SCAN+U", "program": "dft", "energy_above_hull_meV_per_atom": 17, "band_gap_eV": 3.49, "magnetic_order": "antiferromagnetic", "kind_of_order_is_decided_in_this_method": false}, "notes_on_the_results": {"notes": ["The remaining notes are on the crystal's structure and ground state.", "The crystal's relaxation began in space group P-3 with 12 atoms in the primitive cell, and didn't keep that symmetry.", "The magnetic order is undecided, since the lowest states are too close to rank with confidence.", "The gap depends on the order: in r²SCAN+U and on the same k-points, another state, with a net moment of 4.0 μB per formula unit, has a gap that is 0.10 eV narrower."]}, "run_times": {"this_property": ["HSE06 single point with band energies (24 atoms, 18 k-points, bands at 8 k-points, spin-polarised): 74 s on 16 vCPUs (Intel Xeon)."]}}